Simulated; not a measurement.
{"material": "amorphous Hf₆₄Si₃₆ oxide", "nominal_atomic_percent": {"Hf": 21.33, "O": 66.67, "Si": 12.0}, "how_its_cells_were_made": "The learned potential PET-MAD-S 1.6 cooled 6 melts of about 100 atoms (starting temperature 4100 to 4500 K) at 89 to 99 K/ps, with its pressure corrected to DFT's, to 45% of their starting temperature, and then to 300 K in a few ps. VASP, in r²SCAN+rVV10 without spin, then relaxed each glass's atoms and volume at 0 K. Springs kept the hot anions from pairing. So fast a quench leaves more disorder than a real glass has, and the composition may really crystallise or unmix.", "cell": "Number 5 of 6. One cell's values scatter about the glass's.", "atoms_in_the_cell": {"Hf": 21, "O": 66, "Si": 12}, "structure": {"method": "A learned potential's quench, last relaxed in r²SCAN+rVV10 by our DFT code.", "cubic_cell_side_angstrom": 10.661, "positions_angstrom": {"Hf": [[3.46, 1.41, 5.98], [5.96, 1.1, 3.91], [9.82, 7.73, 0.42], [8.15, 8.0, 6.64], [0.37, 5.98, 5.23], [3.55, 4.55, 4.1], [8.96, 3.49, 7.14], [5.53, 7.35, 3.91], [10.12, 0.51, 1.15], [10.56, 4.6, 2.26], [5.77, 6.21, 0.59], [6.93, 9.45, 1.78], [0.46, 8.36, 8.03], [7.95, 10.32, 9.35], [1.84, 3.73, 7.3], [2.31, 9.82, 0.28], [1.99, 7.35, 2.67], [9.69, 0.41, 5.45], [7.53, 5.03, 4.01], [5.56, 4.04, 6.57], [0.43, 0.88, 8.4]], "O": [[7.73, 1.09, 5.22], [0.33, 7.26, 9.6], [5.13, 8.92, 7.96], [8.94, 9.14, 5.07], [2.63, 8.05, 1.0], [6.38, 5.09, 9.69], [7.6, 4.33, 5.95], [4.1, 9.96, 10.14], [10.23, 2.28, 4.91], [5.61, 8.03, 1.92], [4.79, 2.89, 5.01], [3.61, 3.33, 2.58], [6.48, 0.99, 9.72], [0.23, 6.47, 1.57], [2.47, 5.55, 5.97], [0.65, 3.05, 8.85], [4.33, 4.98, 0.82], [1.59, 0.76, 4.46], [2.16, 3.13, 5.06], [9.61, 5.24, 4.12], [1.51, 5.35, 3.54], [6.9, 2.42, 7.36], [7.35, 7.0, 4.99], [9.5, 0.84, 9.81], [8.77, 4.52, 8.76], [2.8, 7.74, 7.38], [2.35, 0.3, 1.93], [8.66, 1.56, 2.02], [8.61, 9.79, 0.61], [3.17, 10.18, 6.58], [8.64, 8.2, 2.5], [7.49, 10.24, 7.29], [0.34, 9.35, 0.95], [2.53, 8.99, 3.69], [9.18, 8.82, 8.54], [7.57, 6.67, 7.92], [6.48, 5.89, 2.58], [5.39, 5.25, 4.79], [1.77, 1.67, 7.15], [0.03, 4.43, 6.53], [0.79, 2.78, 2.72], [5.43, 0.67, 6.03], [0.22, 7.75, 3.95], [10.1, 7.23, 6.56], [3.73, 6.48, 3.33], [5.95, 0.7, 1.69], [4.35, 2.3, 0.21], [2.37, 5.28, 8.45], [6.55, 9.06, 10.23], [1.37, 9.84, 9.09], [6.81, 2.97, 0.72], [4.69, 7.31, 9.99], [1.08, 1.33, 10.62], [8.18, 6.61, 10.55], [9.47, 1.55, 7.26], [4.76, 5.73, 7.31], [10.28, 3.56, 0.55], [6.5, 9.83, 3.68], [6.87, 2.93, 3.37], [3.98, 0.62, 3.98], [10.08, 10.34, 3.3], [0.13, 10.12, 6.84], [2.17, 3.75, 0.35], [3.85, 3.08, 7.27], [8.54, 4.28, 2.22], [4.69, 8.2, 5.5]], "Si": [[7.77, 5.71, 9.22], [5.06, 8.8, 9.58], [3.65, 3.56, 0.98], [5.85, 1.7, 0.34], [6.89, 0.96, 6.64], [4.0, 8.84, 6.79], [3.22, 6.13, 7.4], [2.62, 10.56, 3.44], [0.89, 2.97, 10.46], [9.64, 8.78, 3.63], [1.01, 2.3, 4.22], [7.77, 2.88, 2.0]]}}, "density": {"method": "The volume that VASP's r²SCAN+rVV10 gave after the learned potential's quench.", "known_error": "It was 4% from the measured density (root mean square) in 45 oxide glasses and dense films.", "g_per_cm3": 7.05}, "thermal_conductivity": {"method": "Calculated by the harmonic theory of Allen and Feldman, in r²SCAN+rVV10 without spin, by our plane-wave PAW DFT code. That relaxed the cell's atoms again at its volume, to 0.003 eV/Å, and found its force constants by perturbation theory, at 500 eV and Γ. They were interpolated to 4×4×4 wavevectors, with the long-ranged forces of the Born charges. A mode's diffusivity sums its couplings to the others by the heat flux, and we gave that sum's delta function a Gaussian's standard deviation of 1.3 meV, which is four spacings of the lower half of the modes. The modes have Bose–Einstein statistics, and the structure is frozen at every temperature. Anharmonicity, the long free paths of sound waves, any electrons' heat and a film's interfaces are left out.", "known_error": "It usually reads low, and it failed its check on films. For about 55 bulk oxide glasses at room temperature, it gave a median 0.8 of the measured value, and 0.65 to 1.1 for eight in ten. About a quarter of those were measured as diffusivities, which we multiplied by our own heat capacities. For 19 oxide and nitride films the median was 0.8 too, but that range was 0.5 to 1.6, and it predicted the changes between one laboratory's films no better than assuming none. In–Zn and In–Ga–Zn oxides read 0.45 to 0.75, and no oxide of Hf or Zr could be checked. Other temperatures are nearly unchecked, and the cold values can be much lower still, as Si₃N₄'s was at 100 K.", "cautions": ["Some of these results are doubtful; see the notes after them."], "at_300_k_w_per_m_k": 0.7, "along_x_y_and_z_at_300_k_w_per_m_k": [0.695, 0.717, 0.688], "by_temperature_w_per_m_k": {"100 K": 0.354, "150 K": 0.48, "200 K": 0.576, "250 K": 0.647, "300 K": 0.7, "400 K": 0.77, "500 K": 0.811, "600 K": 0.838}, "notes_on_the_results": {"cautions": ["In this cell, some interpolated modes away from Γ are imaginary, and are left out."]}}, "dielectric_response": {"method": "Perturbation theory in r²SCAN+rVV10 by our DFT code, on a shifted 2×2×2 mesh, with the ions' part from the harmonic modes at Γ. One soft mode can dominate that part in a cell.", "known_error": "These weren't themselves checked against measurements. In 356 oxide cells both constants were a median 2% above those of a method in VASP, whose static constant erred by about 25% against measured oxides. That one was 1.6 to 1.8 times too high for five of nine films with much La or Zr, and only 0.4 to 0.6 of the four highest measured constants, those of Nb₂O₅, SrTa₂O₆, LaLuO₃ and a bismuth borate.", "electronic_dielectric_constant": 3.63, "static_dielectric_constant": 15.8, "mean_born_charges_e": {"Hf": 4.79, "O": -2.16, "Si": 3.5}}, "run_times": ["r²SCAN+rVV10 relaxation, perturbation theory with a field and Allen–Feldman sums in our DFT code (99 atoms): 702 s on 16 vCPUs (AMD EPYC)."]}